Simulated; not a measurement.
{"step": "MoH2(Cp)* → MoH(Cp)* + H*", "abbreviations": {"Cp": "cyclopentadienyl, C5H5"}, "face": "β-Mo₂N(001)", "about": "Part of a network of reactions for the thermal atomic layer deposition of Mo2N on itself. The slab was cut from the crystal at rev-vdW-DF2's lattice (a = 4.244, c = 7.987 Å), and is 10.3 Å thick, with its lowest 67% of atoms held and Mo and N outermost. In rev-vdW-DF2 it had the lowest surface energy of 12 endings with the film's own formula, of 8 low-index faces that aren't polar, each in its smallest cell. In rev-vdW-DF2's tests of this slab with Cl, CO and an adatom, a finer k-mesh than the energies' moved an energy of adsorption by up to 0.03 eV (1.3%), a wider cell (where the site was the same) by 0.01 eV (0.4%), and more held layers by 0.01 eV (0.6%), where the percentages are of those energies' mean size. In rev-vdW-DF2 3.5% of the bulk crystal's phonon modes are imaginary, down to 125i cm⁻¹, so it may distort, though this slab didn't. By that functional's static energies this ending would take up more N wherever the film is stable, so a lone fragment here binds to a face that would probably be partly covered. Vibrations are taken on a rigid slab, so by the reduced mass the stretch of a bond to one of its N, other than H's, can be a quarter or more too low. The film is taken to be this form of the crystal, though it may grow in another, or be amorphous.", "method": "Plane-wave PAW DFT in our DFT code. rev-vdW-DF2 made the structures and vibrations, from starts that learned potentials proposed, and r²SCAN+rVV10, optB88-vdW and RPBE are single points on those structures. optB88-vdW is close kin to rev-vdW-DF2, so their agreement shows little, and RPBE has no dispersion, so it binds large fragments too weakly. A star marks what is adsorbed. Each fragment is alone in its cell on a clean face, where a film that grows is crowded and rough. Energies are electronic, with no zero-point energy unless they say so. The slab is Mo72N36, with its lowest 72 atoms held, in a cell of 1.08 nm² by 27.5 Å, with a dipole correction. Its k-mesh is 2×2 shifted for structures and 3×3 shifted for energies, which are extrapolated from a Gaussian smearing of 0.2 eV. Each energy had a search for lower electronic states. rev-vdW-DF2's also tested for a magnet, and the other methods have spin only where it found one. Wavenumbers are with the slab held still, so by the reduced mass the stretch of a bond to one of its atoms is too low, by up to about half where that atom is much the lighter. Reactants and products are each at their lowest found, and apart, from runs that aren't among those timed here. Atoms count as bonded within 1.22 times the sum of their covalent radii plus 0.1 Å, and hollows of different stacking aren't told apart.", "search": "The learned potential PET-MAD began 18 scans and 40 guesses with the bonds half made, and refined the lowest, which it also tried at 24 other places. Another learned potential climbed from 32 copies of the lowest tops. DFT tried 2 of the lowest paths, and a lower one may exist. Moves between sites and conformers are taken to be faster than the step. One calculator jumped between all these structures, which is the likely cause of any warning on its trajectory's energy.", "known_errors": ["Against 15 barriers of small molecules on Ru, Rh, Ir and NiAl, derived from measurements (three are those of functionals that match molecular beams, one of them RPBE), the mean absolute error was 0.41 eV (46% of the mean size) in rev-vdW-DF2, 0.50 (55%) in r²SCAN+rVV10, 0.35 (39%) in optB88-vdW and 0.16 (18%) in RPBE. On average rev-vdW-DF2 put the 7 from the gas 0.56 eV (77%) too low, the 5 splittings on the surface 0.29 eV (31%) too low and the 3 recombinations 0.28 eV (22%) too high. In rev-vdW-DF2, 29 differences between them of over 0.2 eV (0.87 on average) were 58% off, and 86% had the right sign. So rev-vdW-DF2 missed our pass mark (0.2 eV and 25%, with differences under 50% off and 85% right in sign). RPBE met it. Trends between faces are barely tested. No measured case had a halogen, a precursor or a large ligand, or was on Mo or a silicide.", "In all 26 whole reactions that were checked against tabulated enthalpies (of metal halides, carbonyls and RuO₄), all four methods put the way from the gaseous precursor to the film too far uphill, by a mean 1.6 to 1.9 eV a molecule (47% to 57% of the mean size). Their spread doesn't show this error, and how it's shared among the steps is unknown.", "A random 162 steps were searched again on PET-MAD alone, about three times as hard and from another seed. In rev-vdW-DF2 its top was over 0.1 eV lower (about 14% of a typical barrier) in 24, and that much higher in 11. Only 10 of the lower ones were converged saddles that lead to the products, and those were at most 0.5 eV lower.", "As a test of the program alone, VASP made r²SCAN+rVV10 single points on the same structures for 1099 steps of smaller fragments without spin. Its barriers differed from our DFT code's by a mean 0.004 eV (0.6% of their mean size), and by at most 0.03."], "outcome": "The top is a saddle that was converged on DFT's forces, with a negative curvature along its mode. DFT relaxations from its two sides gave the structures before and after it. Those could stop at 0.05 eV/Å, so either may be a shelf and no true minimum.", "top_above_the_reactants_eV": {"rev-vdW-DF2": 0.38, "r²SCAN+rVV10": 0.38, "optB88-vdW": 0.38, "RPBE": 0.46, "range": "0.08 eV, 20% of their mean size (0.00 eV without RPBE)"}, "reaction_energy_eV": {"rev-vdW-DF2": 0.13, "r²SCAN+rVV10": 0.2, "optB88-vdW": 0.23, "RPBE": 0.27, "range": "0.14 eV, 67% of their mean size (0.10 eV without RPBE)", "signs": "agree"}, "rates": {"about": "By transition-state theory, at kT/h over the highest in free energy of the top and the two sides, with no tunnelling, diffusion or count of equivalent paths. Where two fragments meet, a constant is per site, and is to be multiplied by both coverages. The adsorbate's atoms vibrate harmonically on a rigid slab, with imaginary modes and those under 50 cm⁻¹ raised to that, which understates the entropy of what is loosely bound.", "°C": [200, 300, 400], "forward": {"rev-vdW-DF2_zero_point_change_to_the_top_eV": -0.07, "rev-vdW-DF2_prefactor_over_the_top_at_300_°C_per_s": "6.0e+12", "log10_rate_constant_per_s": {"rev-vdW-DF2": [9.3, 10.0, 10.5], "r²SCAN+rVV10": [9.4, 10.0, 10.5], "optB88-vdW": [9.4, 10.0, 10.5], "RPBE": [8.5, 9.3, 9.9], "range": [0.9, 0.7, 0.6], "range_without_RPBE": [0.1, 0.0, 0.0]}}, "backward": {"rev-vdW-DF2_zero_point_change_to_the_top_eV": 0.01, "rev-vdW-DF2_prefactor_over_the_top_at_300_°C_per_s": "1.1e+13", "log10_rate_constant_per_s": {"rev-vdW-DF2": [10.2, 10.7, 11.1], "r²SCAN+rVV10": [10.9, 11.3, 11.6], "optB88-vdW": [11.3, 11.6, 11.9], "RPBE": [10.9, 11.3, 11.6], "range": [1.1, 0.9, 0.8], "range_without_RPBE": [1.1, 0.9, 0.8]}}}, "in_rev-vdW-DF2": {"apart": {"MoH2(Cp)*": "Mo to 4 Mo; H to 1 Mo (×2)", "MoH(Cp)*": "Mo to 4 Mo; C to 1 Mo; H to 1 Mo", "H*": "H to 4 Mo"}, "along_the_path": {"before": {"eV_against_the_top_on_the_structures_mesh": -0.4, "parting_Mo1–H13_Å": 1.89, "bonded": "Mo to 4 Mo; H to 1 Mo (×2)"}, "top": {"eV_against_the_top_on_the_structures_mesh": 0.0, "parting_Mo1–H13_Å": 3.2, "bonded": "Mo to 4 Mo; C to 1 Mo; H to 1 Mo (×2)"}, "after": {"eV_against_the_top_on_the_structures_mesh": -0.27, "parting_Mo1–H13_Å": 4.39, "bonded": "Mo to 4 Mo; C to 1 Mo; H to 1 Mo; H to 3 Mo"}}, "at_the_top": {"bonds_to_the_slab_Å": {"Mo1–Mo(s)": [2.6, 2.63, 2.76, 2.86], "C8–Mo(s)": [2.57], "H12–Mo(s)": [1.86], "H13–Mo(s)": [1.79]}, "own_bonds_Å": {"Mo1–C2": 2.34, "Mo1–C4": 2.35, "C2–C4": 1.43, "Mo1–C6": 2.33, "C4–C6": 1.42, "Mo1–C8": 2.29, "C6–C8": 1.44, "Mo1–C10": 2.31, "C2–C10": 1.43, "C8–C10": 1.44, "Mo1–H12": 1.88}, "bader_charge_e": -0.56, "bader_charges_e": {"Mo1": 0.69, "C2": -0.13, "C4": -0.12, "C6": -0.11, "C8": -0.25, "C10": -0.13}, "work_function_eV": {"clean": 4.15, "with_it": 3.84}, "d_band_centre_of_the_bonded_atoms_when_clean_eV": -0.3, "largest_move_of_a_slab_atom_Å": 0.18, "wavenumbers_cm-1": "387i 64 93 102 130 142 151 317 332 346 495 502 566 576 767 771 795 803 816 860 877 965 980 1030 1048 1089 1223 1262 1318 1343 1389 1397 1399 1521 2822 3136 3144 3154 3161", "structure_Å": "Mo1 0.00 0.00 1.49; C2 -0.85 -0.31 3.64; H3 -0.82 -1.28 4.12; C4 0.15 0.70 3.73; H5 1.10 0.61 4.26; C6 -0.25 1.81 2.94; H7 0.31 2.73 2.78; C8 -1.52 1.49 2.34; H9 -2.20 2.22 1.85; C10 -1.90 0.17 2.80; H11 -2.83 -0.33 2.57; H12 1.41 -1.23 1.66; H13 2.42 2.07 1.27; Mo(s) 1.59 1.63 -0.25; Mo(s) -1.46 -1.34 -0.24; Mo(s) 1.47 -1.34 -0.19; Mo(s) -1.42 1.63 -0.22"}}, "run_times": ["a search for a fragment's poses with the learned potential PET-MAD (121 atoms): 933 s on 16 vCPUs (Intel Xeon).", "a search for a step's saddles with the learned potential PET-MAD (121 atoms): 1,221 s on 16 vCPUs (AMD EPYC).", "rev-vdW-DF2 search for a saddle and its ends in our DFT code, with the learned potential PET-MAD choosing the steps, 2 runs (121 atoms): 998 to 2,208 s each on 16 vCPUs (AMD EPYC, Intel Xeon).", "rev-vdW-DF2 relaxation of a slab in our DFT code (108 atoms): 56 s on 16 vCPUs (AMD EPYC).", "rev-vdW-DF2 single point on a slab in our DFT code, with a search for lower electronic states, 3 runs (108 to 121 atoms): 31 to 1,487 s each on 16 vCPUs (AMD EPYC, Intel Xeon).", "r²SCAN+rVV10 single point on a slab in our DFT code, with a search for lower electronic states, 2 runs (108 to 121 atoms): 227 to 490 s each on 16 vCPUs (AMD EPYC, Intel Xeon).", "optB88-vdW single point on a slab in our DFT code, with a search for lower electronic states, 2 runs (108 to 121 atoms): 95 to 134 s each on 16 vCPUs (Intel Xeon).", "RPBE single point on a slab in our DFT code, with a search for lower electronic states, 2 runs (108 to 121 atoms): 64 to 122 s each on 16 vCPUs (AMD EPYC, Intel Xeon).", "searches for saddles and their ends with a learned potential, and not DFT (121 atoms): 25 s on one shared H100.", "rev-vdW-DF2 force constants of an adsorbate by finite differences in our DFT code, 3 runs (121 atoms): 759 to 1,128 s each on 16 vCPUs (AMD EPYC, Intel Xeon)."]}